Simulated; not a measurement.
{"formula": "C7H3O2N2Cl", "space_group": "P-1", "property": "spin–orbit splittings at the band edges", "method": {"name": "r²SCAN with spin–orbit coupling", "program": "dft", "known_error": "In our tests on 11 semiconductors with no atom heavier than tellurium, r²SCAN's split-off energies were typically 5% under the measured ones (in Carrier and Wei, arXiv:cond-mat/0403409), while its gaps are usually too narrow, and its spin splittings have had only one test against measurement (Sakano et al., arXiv:1205.3005)."}, "notes": ["The bands, and so the gap, were made self-consistent with spin–orbit coupling, with no atom moved.", "The crystal has an inversion, which with time reversal keeps every level twofold, so no band's spins are split.", "Coordinates of k are in the reciprocal axes of the conventional cell.", "The remaining notes are on the crystal's structure and ground state.", "In a crystal of molecules, the gap in r²SCAN+rVV10 was typically 35 to 45% narrower than by G₀W₀ in our tests."], "caution": "The crystal's structure or ground state is in some doubt; see the notes after the results.", "values": {"r²SCAN_gap_without_the_coupling_eV": 2.83, "r²SCAN_gap_with_the_coupling_eV": 2.83, "valence_top_at": "zone-boundary point k = (0, 0, 0.5)", "conduction_bottom_at": "near k = (0.21, −0.21, 0.25)", "valence_spin_splitting_meV": 0, "valence_spin_splitting_coefficient_α_eV_Å": 0, "conduction_spin_splitting_meV": 0, "conduction_spin_splitting_coefficient_α_eV_Å": 0}, "structure": {"cell": {"a": 7.014, "b": 7.664, "c": 7.437, "alpha": 110.58, "beta": 91.28, "gamma": 105.16}, "sites": [["C", "2i", 0.0556, 0.1775, 0.2895], ["C", "2i", 0.1009, 0.8764, 0.2851], ["C", "2i", 0.095, 0.218, 0.7971], ["C", "2i", 0.1384, 0.9143, 0.7987], ["C", "2i", 0.1779, 0.0756, 0.3313], ["C", "2i", 0.2147, 0.1135, 0.8396], ["C", "2i", 0.4147, 0.2109, 0.9286], ["H", "2i", 0.1952, 0.7943, 0.3112], ["H", "2i", 0.155, 0.3728, 0.8308], ["H", "2i", 0.2272, 0.8309, 0.8328], ["O", "2i", 0.0944, 0.4494, 0.2143], ["O", "2i", 0.2065, 0.4887, 0.5044], ["N", "2i", 0.1259, 0.3878, 0.3394], ["N", "2i", 0.4235, 0.7098, 0.9969], ["Cl", "2i", 0.423, 0.1888, 0.4253]], "relaxed_in": "r²SCAN+rVV10", "starting_structure": "a measured one from the Crystallography Open Database"}, "ground_state": {"method": "r²SCAN+rVV10", "program": "dft", "energy_above_hull_meV_per_atom": 528, "magnetic_order": "none"}, "notes_on_the_results": {"notes": ["Without the coupling, neither edge is a threefold level that lies clear of the other bands, so no split-off energy is given.", "The remaining notes are on the crystal's structure and ground state.", "The crystal's relaxation moved far from the starting structure.", "Its volume ends 7% smaller than in the measured structure from which it began. The calculation leaves out thermal and zero-point expansion."]}, "run_times": {"this_property": ["r²SCAN single point, 2 runs (30 atoms): 5 s (36 k-points) and 9 s (120 k-points) on 16 vCPUs (AMD EPYC).", "r²SCAN single point with band energies, 3 runs (30 atoms, 36 k-points): from 6 s (bands at 15 k-points) to 10 s (bands at 124 k-points) on 16 vCPUs (AMD EPYC), summing to 23 s.", "r²SCAN+SOC single point with band energies (30 atoms, 36 k-points, with a search for the band edges over many further k-points): 12 s on 16 vCPUs (AMD EPYC).", "Together these used 13 vCPU-minutes."]}}